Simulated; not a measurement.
{"formula": "(NH4)2ZnF4", "space_group": "P2_1/c", "property": "refractive index and optical absorption", "method": {"name": "r²SCAN+rVV10 by independent particles, moved to HSE06's gap, without excitons, local fields, phonons or spin–orbit coupling", "program": "dft", "known_error": "In our tests on 54 crystals with direct gaps over 1.2 eV, it missed the refractive index measured below the gap by 3% on average, while Abbe numbers were about a quarter too high, and absorption near the edge was often only half the measured."}, "notes": ["Local fields would lower the index and the absorption most for light polarised perpendicular to its layers. In our tests on four layered semiconductors, that index less the one within the layers was 0.2 to 0.6 too high, so a large birefringence may be half the real one, and a small one many times too small or of the wrong sign.", "The onsets rest on HSE06's gap, which is too narrow in such halides, and leave out excitons, which lower a real edge and so take back part of that error. In our tests on five, that gap lay from 1.5 eV under the measured edge of absorption to 0.3 above it.", "The remaining notes are on the crystal's structure and ground state.", "The gap in r²SCAN+rVV10 is typically 20 to 30% too narrow, by our tests."], "structure": {"cell": {"a": 7.232, "b": 5.786, "c": 5.73, "beta": 108.91}, "sites": [["N", "4e", 0.3086, 0.0057, 0.6277], ["H", "4e", 0.2054, 0.5885, 0.1764], ["H", "4e", 0.2933, 0.5258, 0.9457], ["H", "4e", 0.2843, 0.1802, 0.6421], ["H", "4e", 0.4487, 0.531, 0.2388], ["Zn", "2a", 0, 0, 0], ["F", "4e", 0.0169, 0.7319, 0.2389], ["F", "4e", 0.294, 0.0204, 0.1342]], "relaxed_in": "r²SCAN+rVV10", "starting_structure": "a guess, made by putting other elements into another crystal's structure, and relaxing or resizing it with learned potentials"}, "values": {"refractive_index_at_long_wavelengths": 1.46, "electronic_permittivity": 2.15, "refractive_index_at_589_nm": 1.47, "refractive_index_at_589_nm_by_polarisation": {"perpendicular to the ab plane": 1.47, "along b": 1.47, "along a": 1.48}, "birefringence_at_long_wavelengths": 0.013, "birefringence_at_589_nm": 0.013, "abbe_number": 98, "onset_of_direct_absorption_at_1_per_μm_eV": 8.29, "onset_above_band_gap_eV": 1.56, "onset_of_direct_absorption_at_10_per_μm_eV": 8.66, "direct_absorption_at_589_nm_per_μm": 0, "efficiency_of_an_ideal_solar_cell_0.5_μm_thick_by_direct_absorption_percent": 0.0}, "ground_state": {"method": "r²SCAN+rVV10", "program": "dft", "energy_above_hull_meV_per_atom": 0, "magnetic_order": "none"}, "notes_on_the_results": {"notes": ["Every transition is moved up by 1.82 eV, which makes the least direct gap 6.73 eV, as in HSE06. That is also its band gap.", "The transition across r²SCAN+rVV10's least direct gap, at Γ, is forbidden or nearly so: its Kane energy 2|p|²/m is under 0.01 eV. The first transition at that point whose mean Kane energy is 1 eV or more lies 1.76 eV higher.", "Direct absorption that is under 1 per μm, but can still matter in a thick piece, begins at the least direct gap of 6.73 eV.", "Some polarisation reaches 1 per μm at 8.24 eV, and at 8.45 eV all of them do, a spread of 0.20 eV. The first polarisation lies along b and the last nearly perpendicular to the bc plane, 90° apart.", "Up to 14 eV, the mean ε₂, smoothed by 0.1 eV, has a peak of 1.1 at 10.9 eV."]}, "run_times": {"this_property": ["HSE06 single point with band energies (30 atoms, 24 k-points, bands at 2 k-points): 12 s on 16 vCPUs (Intel Xeon).", "r²SCAN+rVV10 single point with independent-particle optics (30 atoms, 72 k-points, 36-point k-mesh for the optics, 121 bands, k·p interpolation between the k-points): 36 s on 16 vCPUs (Intel Xeon).", "r²SCAN+rVV10 single point with independent-particle optics (30 atoms, 72 k-points, 1 k-point for the optics, 45 empty bands): 9 s on 16 vCPUs (Intel Xeon).", "Together these used 15 vCPU-minutes."]}}